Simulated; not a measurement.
{"formula": "CsAg2Br2F", "space_group": "P2_1/m", "property": "orbital make-up of the electronic states", "method": {"name": "r²SCAN+rVV10, with Löwdin's projections of the states", "program": "our DFT code", "known_error": "In our tests on 61 crystals, our DFT code and VASP agreed within 0.05 eV on a centre and 1 point on a share nine times in ten, but another choice of orbitals often changes a share by 10 to 60% of itself, and typically moves a centre by 0.1 eV, or by 0.3 for an early metal's d and 0.7 for a metal's p."}, "notes": ["Our DFT code projects the states on free atoms' orbitals, made orthogonal by Löwdin's method, and our own script averages over energy, so counts and shares are approximate.", "A shell's centre is the mean energy of the middle 80% of its filled states, over all its element's atoms, and its marks are the means around their 10% and 90% points. Its count includes its share of the bonds, so a formally empty shell has one too.", "What a shell has below the lowest energy that is counted, as in the 2s bands of N, O and F, is left out, so its count can be short.", "Energies are from the valence-band top, and states are counted down to −12 eV, or −17 for Cs 5p. A shell may have gaps between its marks, so its centre is a mean and needn't be a level. Weight in a distant band can pull a mark far out, and the centre too.", "The shares of the highest filled and the lowest empty state are means over any states that are degenerate with them. Those within 0.3 eV can differ, since a flatter band nearby can outweigh that state.", "The empty d shell of Cs isn't projected on, so the other atoms' shares take in part of that weight.", "These states are calculated without spin–orbit coupling, which would split Br 4p and Cs 5p.", "The remaining notes are on the crystal's structure and ground state.", "r²SCAN+rVV10 puts Cu's and Ag's filled d levels too high, so such a compound's gap is typically 1 to 2 eV too narrow, and can close."], "caution": "Some of these results are doubtful; see the notes after them.", "structure": {"cell": {"a": 6.961, "b": 6.273, "c": 7.018, "beta": 101.04}, "sites": [["Cs", "2e", 0.1727, 0.25, 0.1617], ["Ag", "4f", 0.3155, 0.5128, 0.6563], ["Br", "2e", 0.6477, 0.25, 0.0192], ["Br", "2e", 0.9918, 0.25, 0.6405], ["F", "2e", 0.4719, 0.25, 0.5001]], "relaxed_in": "r²SCAN+rVV10", "starting_structure": "a calculated one from the Alexandria database"}, "values": {"filled_shells": {"Cs 5p": {"electrons_per_atom": 6.0, "centre_eV": -7.54, "lower_mark_eV": -7.7, "upper_mark_eV": -6.7}, "Ag 4d": {"electrons_per_atom": 9.9, "centre_eV": -2.23, "lower_mark_eV": -3.8, "upper_mark_eV": -0.9}, "Br 4p": {"electrons_per_atom": 5.6, "centre_eV": -2.38, "lower_mark_eV": -3.9, "upper_mark_eV": -0.7}, "F 2p": {"electrons_per_atom": 5.7, "centre_eV": -3.66, "lower_mark_eV": -4.8, "upper_mark_eV": -1.4}}, "shares_within_0.3_eV_of_the_valence_band_top_percent": {"Ag 4d": 47, "Br 4p": 36, "F 2p": 15, "the rest": 1}, "shares_within_0.3_eV_of_the_conduction_band_bottom_percent": {"Br 4p": 10, "Ag 4d": 2, "F 2p": 1, "the rest": 87}, "shares_of_the_highest_filled_state_percent": {"Ag 4d": 46, "Br 4p": 38, "F 2p": 15, "the rest": 1}, "shares_of_the_lowest_empty_state_percent": {"Br 4p": 7, "Ag 4d": 2, "the rest": 90}}, "ground_state": {"method": "r²SCAN+rVV10", "program": "our DFT code", "energy_above_hull_meV_per_atom": 35, "magnetic_order": "none"}, "notes_on_the_results": {"notes": ["The highest energy at which Cs 5p holds most of the states is −7.34 eV, and the next band begins 2.20 eV above that.", "The rest of the states lies in shells that aren't named, such as most elements' outer s, or in no orbital, as between the atoms. At the conduction-band bottom it is so large that the named shells are a poor description. Most metals' empty p shells aren't projected on, so their neighbours' counts and shares take in part of that weight.", "The remaining notes are on the crystal's structure and ground state.", "The crystal's relaxation moved far from the starting structure."]}, "run_times": {"this_property": ["Our DFT code, r²SCAN+rVV10 single point with density of states (12 atoms, 4×4×4 k-mesh, 576-point k-mesh for the density of states): 42 s on 16 vCPUs (Intel Xeon)."]}}